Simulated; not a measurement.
{"formula": "KNaTeBr6", "space_group": "P312", "property": "Bader charges", "method": {"name": "r²SCAN+rVV10, with Bader's analysis of the density", "program": "our DFT code", "known_error": "In our tests on over 100 crystals, our DFT code's and VASP's mean charges of an element differed by 0.01 e in the median, and by about 0.3 e at most, in perchlorates, where our DFT code's match a calculation with all the electrons."}, "notes": ["A Bader charge is not an oxidation state: in a salt it's usually smaller, and in an alloy it also counts how the atoms share the space.", "Our own script averages the atoms' charges, and gives any maximum of the density on a bond between two like atoms of a non-metal or metalloid to those atoms.", "The values leave out spin–orbit coupling.", "The remaining notes are on the crystal's structure and ground state.", "The gap of a halide in r²SCAN+rVV10 is typically 25 to 35% too narrow, by our tests.", "With spin–orbit coupling a gap in r²SCAN+rVV10 is usually too narrow, so it needn't be nearer the real one than the gap without."], "structure": {"cell": {"a": 7.296, "c": 6.808}, "sites": [["K", "1a", 0, 0, 0], ["Na", "1d", "1/3", "2/3", 0.5], ["Te", "1f", "2/3", "1/3", 0.5], ["Br", "6l", 0.3763, 0.0194, 0.7336]], "relaxed_in": "r²SCAN+rVV10", "starting_structure": "a calculated one from the Alexandria database"}, "values": {"mean_charges_e": {"K": 0.86, "Na": 0.87, "Te": 1.47, "Br": -0.53}, "mean_basin_volumes_Å3": {"K": 22.3, "Na": 9.3, "Te": 19.7, "Br": 42.5}}, "ground_state": {"method": "r²SCAN+rVV10", "program": "our DFT code", "energy_above_hull_meV_per_atom": 42, "magnetic_order": "none"}, "notes_on_the_results": {"notes": ["The basins leave out 2% of the cell, where the density is under 0.001 electrons per bohr³."]}, "run_times": {"this_property": ["Our DFT code, r²SCAN+rVV10 single point with Bader charges (9 atoms, 150 k-points): 32 s on 4 vCPUs (Intel Xeon)."]}}